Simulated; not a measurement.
{"formula": "KYNb6Br18", "space_group": "R3", "property": "electric field gradients and quadrupole couplings", "method": {"name": "r²SCAN+rVV10", "program": "dft", "known_error": "In our tests on 74 crystals, 83 quadrupole couplings of various elements lay typically 10% from the measured ones, and within 25% four times in five, though small ones can be far off."}, "notes": ["The gradients are for atoms at rest. Vzz is the tensor's principal value of largest size. A coupling is the size of eQVzz/h, for the isotope's tabulated quadrupole moment Q (Stone, IAEA, INDC(NDS)-0833, 2021). A site's number counts its element's sites in the structure's order.", "The remaining notes are on the crystal's structure and ground state.", "The gap of a halide in r²SCAN+rVV10 is typically 25 to 35% too narrow, by our tests."], "caution": "Some of these results are doubtful; see the notes after them.", "values": {"sites": {"K": {"Vzz_1e21_V_per_m2": 0.184, "asymmetry": 0.0, "isotope": "39K", "quadrupole_coupling_size_MHz": 0.269, "highest_NQR_line_MHz": 0.134}, "Y": {"Vzz_1e21_V_per_m2": -0.21, "asymmetry": 0.0}, "Nb1": {"Vzz_1e21_V_per_m2": -3.76, "asymmetry": 0.22, "isotope": "93Nb", "quadrupole_coupling_size_MHz": 29.1, "highest_NQR_line_MHz": 4.83}, "Nb2": {"Vzz_1e21_V_per_m2": -3.23, "asymmetry": 0.41, "isotope": "93Nb", "quadrupole_coupling_size_MHz": 25.0, "highest_NQR_line_MHz": 4.11}, "Br1": {"Vzz_1e21_V_per_m2": 21.8, "asymmetry": 0.33, "Vzz_axis": "at 35° to its shortest bond (to Y)", "isotope": "79Br", "quadrupole_coupling_size_MHz": 162, "highest_NQR_line_MHz": 82.7}, "Br2": {"Vzz_1e21_V_per_m2": -19.8, "asymmetry": 0.73, "Vzz_axis": "at 88° to its shortest bond (to Nb)", "isotope": "79Br", "quadrupole_coupling_size_MHz": 148, "highest_NQR_line_MHz": 80.1}, "Br3": {"Vzz_1e21_V_per_m2": -20.4, "asymmetry": 0.69, "Vzz_axis": "at 89° to its shortest bond (to Nb)", "isotope": "79Br", "quadrupole_coupling_size_MHz": 152, "highest_NQR_line_MHz": 82.0}, "Br4": {"Vzz_1e21_V_per_m2": 20.0, "asymmetry": 0.61, "Vzz_axis": "at 35° to its shortest bond (to Y)", "isotope": "79Br", "quadrupole_coupling_size_MHz": 149, "highest_NQR_line_MHz": 79.1}, "Br5": {"Vzz_1e21_V_per_m2": -19.7, "asymmetry": 0.77, "Vzz_axis": "at 87° to its shortest bond (to Nb)", "isotope": "79Br", "quadrupole_coupling_size_MHz": 147, "highest_NQR_line_MHz": 80.5}, "Br6": {"Vzz_1e21_V_per_m2": -18.3, "asymmetry": 0.81, "Vzz_axis": "at 88° to its shortest bond (to Nb)", "isotope": "79Br", "quadrupole_coupling_size_MHz": 137, "highest_NQR_line_MHz": 75.5}}}, "structure": {"cell": {"a": 9.735, "c": 26.707}, "sites": [["K", "3a", 0, 0, 0.0019], ["Y", "3a", 0, 0, 0.2803], ["Nb", "9b", 0.0371, 0.1899, 0.8269], ["Nb", "9b", 0.1814, 0.7048, 0.4039], ["Br", "9b", 0.0368, 0.2528, 0.2223], ["Br", "9b", 0.046, 0.2321, 0.6712], ["Br", "9b", 0.0562, 0.2456, 0.4493], ["Br", "9b", 0.1192, 0.7063, 0.0083], ["Br", "9b", 0.1432, 0.7214, 0.7817], ["Br", "9b", 0.1451, 0.7125, 0.5592]], "relaxed_in": "r²SCAN+rVV10", "starting_structure": "a guess, made by putting other elements into another crystal's structure, and relaxing or resizing it with learned potentials"}, "ground_state": {"method": "r²SCAN+rVV10", "program": "dft", "energy_above_hull_meV_per_atom": 0, "magnetic_order": "none"}, "notes_on_the_results": {"notes": ["By Löwdin's projections, Br1's p orbital along the axis of Vzz holds 1.70 electrons, and the two across it 1.88 each on average; Br3's p orbital along the axis of Vzz holds 1.86 electrons, and the two across it 1.68 each on average; Br4's p orbital along the axis of Vzz holds 1.71 electrons, and the two across it 1.89 each on average. These counts move charge from anions to cations, so they compare only between sites with like neighbours, and to about 0.03 electron. In our tests an imbalance of under 0.2 electron followed the gradient poorly.", "Where the asymmetry is near 1, Vzz's sign and axis say little."]}, "run_times": {"this_property": ["r²SCAN+rVV10 single point with electric field gradients (26 atoms, 4×4×4 k-mesh): 43 s on 16 vCPUs (Intel Xeon).", "r²SCAN+rVV10 single point (26 atoms, 4×4×4 k-mesh): 52 s on 16 vCPUs (Intel Xeon).", "Together these used 25 vCPU-minutes."]}}